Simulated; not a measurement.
{"formula": "Pb2In3PaTe6", "space_group": "C2/m", "property": "refractive index and optical absorption", "method": {"name": "r²SCAN with spin–orbit coupling, by independent particles, with the shift that would give HSE06's gap without the coupling, and without excitons, local fields or phonons", "program": "dft", "known_error": "In our tests it missed 15 measured gaps of compounds of Tl, Pb or Bi by 0.4 eV on average, mostly too low, and eight refractive indices were 4% too high."}, "notes": ["Each transition is smeared by 0.1 eV, which limits how well an onset is placed.", "The remaining notes are on the crystal's structure and ground state.", "Few compounds of Pa have been made, so a missing competing phase is likelier than usual.", "Without spin–orbit coupling, the gap in r²SCAN+rVV10 of a compound of Pb, Bi or Po can be far wider than the real one, as it is in PbTe and Bi₂Te₃.", "With spin–orbit coupling a gap in r²SCAN+rVV10 is usually too narrow, so it needn't be nearer the real one than the gap without."], "caution": "Some of these results are doubtful; see the notes after them.", "values": {"refractive_index_at_long_wavelengths": 3.97, "electronic_permittivity": 15.7, "refractive_index_at_589_nm": 4.75, "refractive_index_at_589_nm_by_polarisation": {"along b": 4.68, "at 40° from a": 4.7, "at 21° from c": 4.88}, "birefringence_at_long_wavelengths": 0.116, "birefringence_at_589_nm": 0.199, "abbe_number": null, "onset_of_direct_absorption_at_1_per_μm_eV": 1.24, "onset_above_band_gap_eV": 0.42, "onset_of_direct_absorption_at_10_per_μm_eV": 1.48, "direct_absorption_at_589_nm_per_μm": 29, "efficiency_of_an_ideal_solar_cell_0.5_μm_thick_by_direct_absorption_percent": 19.6}, "structure": {"cell": {"a": 7.867, "b": 13.494, "c": 8.167, "beta": 108.29}, "sites": [["Pb", "4g", 0, 0.1661, 0], ["In", "2c", 0, 0, 0.5], ["In", "4h", 0, 0.3304, 0.5], ["Pa", "2b", 0, 0.5, 0], ["Te", "4i", 0.2703, 0, 0.2388], ["Te", "8j", 0.2314, 0.3444, 0.2297]], "relaxed_in": "r²SCAN+rVV10", "starting_structure": "a calculated one from the Alexandria database"}, "ground_state": {"method": "r²SCAN+rVV10", "program": "dft", "energy_above_hull_meV_per_atom": 33, "magnetic_order": "none"}, "notes_on_the_results": {"notes": ["Every transition is moved up by 0.54 eV, which without the coupling would make the least direct gap 1.08 eV, as in HSE06. The coupling narrows r²SCAN's least direct gap by 0.12 eV, to 0.42 eV, which the shift makes 0.97 eV. It narrows r²SCAN's band gap by 0.11 eV, and the same change turns the 0.93 eV in HSE06 into 0.82 eV.", "The polarisations' onsets lie close together: their spread, from where one reaches 1 per μm to where all do, is 0.03 eV.", "Up to 8 eV, the mean ε₂, smoothed by 0.1 eV, has a peak of 26 at 3.2 eV.", "Light of 589 nm lies above the direct gap, so the index there is the real part of a complex one, which we haven't tested and which can change fast with the wavelength. The mean index doesn't rise from 656 nm to 486, where it is 4.79 and 4.70, so it has no Abbe number.", "Sunlight (AM1.5G) offers 53.2 mA/cm² above the band gap of 0.82 eV, of which a film 500 nm thick on a mirror, with no reflection at its front, absorbs 40.1 by direct transitions. With only the radiative loss of a perfect absorber with that gap, a film's efficiency would be 19.6%. That is as uncertain as the absorption near the edge.", "Without the coupling, by the same functional and shift, absorption would reach 1 per μm at 1.40 eV, which is 0.47 eV above its band gap of 0.93 eV; at 589 nm the absorption would be 24 per μm and the index 4.18; a film's efficiency would be 19.9%.", "The shift exceeds the unshifted direct gap with the coupling, so the strength of the absorption near the edge is uncertain. r²SCAN misplaces the f levels of Pa, so the transitions from or to them are unreliable."]}, "run_times": {"this_property": ["r²SCAN single point, 2 runs (12 atoms): 21 s (3×3×3 k-mesh) and 41 s (96 k-points) on 4 vCPUs (Intel Xeon).", "r²SCAN single point with band energies, 2 runs (12 atoms, 63 k-points): 15 s (bands at 47 k-points) and 45 s (bands at 120 k-points) on 16 vCPUs (Intel Xeon).", "HSE06 single point with band energies (12 atoms, 36 k-points, bands at 4 k-points): 2.5 min on 32 vCPUs (Intel Xeon).", "HSE06 single point (12 atoms, 36 k-points): 86 s on 32 vCPUs (Intel Xeon).", "r²SCAN+SOC single point with band energies (12 atoms, 36 k-points, with a search for the band edges over many further k-points): 29 s on 16 vCPUs (Intel Xeon).", "r²SCAN+SOC ground state and band symmetries (12 atoms, 4×4×4 k-mesh): 4.3 min on 16 vCPUs (Intel Xeon).", "r²SCAN+SOC single point with independent-particle optics (12 atoms, 84 k-points, 672-point k-mesh for the optics, 166 empty bands): 33 min on 32 vCPUs (AMD EPYC).", "r²SCAN single point with independent-particle optics (12 atoms, 84 k-points, 672-point k-mesh for the optics, 171 bands): 2.1 min on 16 vCPUs (Intel Xeon).", "r²SCAN single point with independent-particle optics (12 atoms, 84 k-points, 171 bands, k·p interpolation between the k-points): 4.3 min on 4 vCPUs (Intel Xeon).", "Together these used 22 vCPU-hours."]}}